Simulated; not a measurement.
{"formula": "C12H11BrN2O2S", "space_group": "P-1", "property": "effective masses", "method": {"name": "r²SCAN+rVV10 without spin–orbit coupling or phonons, as the bare bands' conductivity masses, averaged over each edge's carriers at 300 K", "program": "The DFT code and BoltzTraP2 26.3.1"}, "notes": ["A carrier's mass is the harmonic mean over directions.", "The distance to the next band is the least at one k-point, among the states within 0.1 eV of the edge.", "A density-of-states mass gives the effective density of states at 300 K, and can lie under the conductivity mass where a band isn't parabolic.", "Coordinates of k are in the reciprocal axes of the conventional cell.", "The remaining notes are on the crystal's structure and ground state.", "In a crystal of molecules, the gap in r²SCAN+rVV10 was typically 35 to 45% narrower than by G₀W₀ in our tests."], "values": {"electron_mass_mₑ": 8.4, "electron_masses_by_direction_mₑ": {"at 15° from c": 4.1, "normal to the bc plane": 16, "at 15° from the normal to the ac plane": 20}, "electron_density_of_states_mass_mₑ": 7.1, "effective_density_of_conduction_states_at_300_K_per_cm3": 4.8e+20, "conduction_bottom_at": "zone-boundary point k = (0.5, 0, 0)", "distance_to_the_next_conduction_band_eV": 0.18, "hole_mass_mₑ": 3.7, "hole_masses_by_direction_mₑ": {"at 14° from [011]": 1.6, "at 8° from [01−1]": 6.3, "at 2° from the normal to the bc plane": 26}, "hole_density_of_states_mass_mₑ": 6.1, "effective_density_of_valence_states_at_300_K_per_cm3": 3.8e+20, "valence_top_at": "near k = (0.34, −0.04, 0.06)", "distance_to_the_next_valence_band_eV": 0.04}, "structure": {"cell": {"a": 5.55, "b": 9.944, "c": 11.153, "alpha": 88.85, "beta": 84.45, "gamma": 87.83}, "sites": [["C", "2i", 0.0032, 0.482, 0.2511], ["C", "2i", 0.0223, 0.3907, 0.1531], ["C", "2i", 0.0308, 0.3283, 0.57], ["C", "2i", 0.0512, 0.1046, 0.8174], ["C", "2i", 0.1004, 0.771, 0.9688], ["C", "2i", 0.1181, 0.2633, 0.9663], ["C", "2i", 0.1694, 0.9276, 0.1183], ["C", "2i", 0.199, 0.5725, 0.2575], ["C", "2i", 0.2004, 0.5088, 0.6659], ["C", "2i", 0.1972, 0.2005, 0.8584], ["C", "2i", 0.2186, 0.4134, 0.5757], ["C", "2i", 0.248, 0.8665, 0.0105], ["H", "2i", 0.034, 0.2506, 0.503], ["H", "2i", 0.109, 0.0543, 0.7336], ["H", "2i", 0.2787, 1.0022, 0.1547], ["H", "2i", 0.2976, 0.7339, 0.3569], ["H", "2i", 0.2913, 0.718, 0.8035], ["H", "2i", 0.3483, 0.5759, 0.6719], ["H", "2i", 0.3649, 0.2276, 0.8078], ["H", "2i", 0.3758, 0.4028, 0.511], ["H", "2i", 0.4169, 0.8908, 0.9592], ["H", "2i", 0.4402, 0.9571, 0.3737], ["H", "2i", 0.4969, 0.8593, 0.4799], ["O", "2i", 0.3842, 0.5739, 0.1861], ["O", "2i", 0.4677, 0.8624, 0.395], ["N", "2i", 0.1445, 0.698, 0.8649], ["N", "2i", 0.1671, 0.6625, 0.3513], ["S", "2i", 0.2569, 0.388, 0.0399], ["Br", "2i", 0.4161, 0.1842, 0.3219]], "relaxed_in": "r²SCAN+rVV10", "starting_structure": "a measured one from the Crystallography Open Database"}, "ground_state": {"method": "r²SCAN+rVV10", "program": "dft", "energy_above_hull_meV_per_atom": 182, "magnetic_order": "none"}, "notes_on_the_results": {"notes": ["The valence band comes within 0.02 eV of its top at the zone-boundary point k = (0.5, 0, 0) too."], "on_the_method": {"known_error": "We have no test on crystals of molecules or on bands as narrow as its electrons' and holes', whose masses depend strongly on the functional, and whose real carriers often hop as small polarons."}}, "run_times": {"this_property": ["r²SCAN+rVV10 single point with band energies, 6 runs (58 atoms, 16 k-points): from 12 s (bands at 1 k-point) to 2.6 min (bands at 320 k-points) on 16 vCPUs, summing to 5.8 min.", "BoltzTraP2, band interpolation and Boltzmann transport (58 atoms, 5 bands, 586 irreducible k-points): 4 s on 4 vCPUs (AMD EPYC).", "Together these used 92 vCPU-minutes."]}}